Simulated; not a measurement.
{"formula": "Sr4FeOsO8", "space_group": "Cmmm", "property": "refractive index and optical absorption", "method": {"name": "r²SCAN+U by independent particles, moved to HSE06's gap, without excitons, local fields, phonons or spin–orbit coupling", "program": "dft", "known_error": "We have no test on magnets, and in our tests on 54 other crystals with direct gaps over 1.2 eV, it missed the refractive index measured below the gap by 3% on average."}, "notes": ["In a magnet one shift for all transitions is crude, and those within an ion's own shell, which colour many such crystals, are missing. Its magnetic order, with its orbitals, has less symmetry than the given structure, and so adds to any difference between polarisations. Domains, or warmth, would average that part out. If p, d or f levels of Os form a band edge, spin–orbit coupling mixes them, which can brighten a weak or forbidden transition, though not one that parity forbids.", "Spin–orbit coupling, which is left out, may change the gap and this spectrum.", "The onsets share the error of HSE06's gap. In our tests on 44 magnetic insulators of 3d metals, HSE06 missed the measured gap, mostly an edge of absorption, by 0.7 eV on average, and was usually too wide.", "The remaining notes are on the crystal's structure and ground state.", "With spin–orbit coupling a gap in r²SCAN+U is usually too narrow, so it needn't be nearer the real one than the gap without.", "The magnetic orders were compared without spin–orbit coupling, which is strong on Os, and can change which is lowest.", "r²SCAN+U can choose the wrong magnetic order, or give one to a crystal that really has none."], "caution": "Some of these results are doubtful; see the notes after them.", "structure": {"cell": {"a": 5.553, "b": 12.575, "c": 5.554}, "sites": [["Sr", "4i", 0, 0.354, 0], ["Sr", "4j", 0, 0.1443, 0.5], ["Fe", "2a", 0, 0, 0], ["Os", "2c", 0.5, 0, 0.5], ["O", "4i", 0, 0.1615, 0], ["O", "4j", 0, 0.3411, 0.5], ["O", "8o", 0.2526, 0, 0.2549]], "relaxed_in": "r²SCAN+U (U = 2.5 eV on Fe)", "starting_structure": "a guess, made by putting other elements into another crystal's structure, and relaxing or resizing it with learned potentials"}, "values": {"refractive_index_at_long_wavelengths": 2.14, "electronic_permittivity": 4.59, "refractive_index_at_589_nm": 2.28, "refractive_index_at_589_nm_by_polarisation": {"along a": 2.39, "along b": 2.19, "along c": 2.27}, "birefringence_at_long_wavelengths": 0.091, "birefringence_at_589_nm": 0.204, "abbe_number": null, "onset_of_direct_absorption_at_1_per_μm_eV": 2.73, "onset_above_band_gap_eV": 0.49, "onset_of_direct_absorption_at_10_per_μm_eV": 2.78, "direct_absorption_at_589_nm_per_μm": 0, "efficiency_of_an_ideal_solar_cell_0.5_μm_thick_by_direct_absorption_percent": 7.8}, "ground_state": {"method": "r²SCAN+U", "program": "dft", "energy_above_hull_meV_per_atom": 0, "magnetic_order": "antiferromagnetic"}, "notes_on_the_results": {"notes": ["Every transition is moved up by 1.14 eV, which makes the least direct gap 2.39 eV, as in HSE06. The band gap in HSE06 is 2.24 eV, and without phonons nothing is absorbed between the two.", "The transition across r²SCAN+U's least direct gap is forbidden or nearly so: its Kane energy 2|p|²/m is under 0.01 eV. No transition at that point up to 3.0 eV higher has a mean Kane energy of 1 eV.", "Direct absorption that is under 1 per μm, but can still matter in a thick piece, begins at the least direct gap of 2.39 eV.", "The polarisations' onsets lie close together: their spread, from where one reaches 1 per μm to where all do, is 0.06 eV.", "Up to 9 eV, the mean ε₂, smoothed by 0.1 eV, has peaks of 3.0 at 2.9 eV, 3.1 at 4.2 eV, 4.1 at 5.8 eV and 5.7 at 8.6 eV.", "The mean index rises by 0.2101 from 656 to 486 nm, for an Abbe number of 6.1, which doesn't count, since the crystal absorbs at or near those wavelengths.", "Sunlight (AM1.5G) offers 9.9 mA/cm² above the band gap of 2.24 eV, of which a film 500 nm thick on a mirror, with no reflection at its front, absorbs 4.4 by direct transitions. With only the radiative loss of a perfect absorber with that gap, a film's efficiency would be 7.8%.", "The order of its spins splits polarisations that the given structure makes alike, so the spread of the onsets is unsure, and the birefringence may owe something to that order.", "HSE06 can hold up moments and open a false gap in a compound of a 4d or 5d metal that is really a metal, as many ruthenates and molybdates are.", "The remaining notes are on the crystal's structure and ground state.", "In its magnetic order, a distortion shifts atoms by up to 0.03 Å, which is averaged out in the structure that is given.", "The crystal has moments on Os, which has no U, and in our tests on such compounds the gap in r²SCAN+U was typically a third of HSE06's."]}, "run_times": {"this_property": ["HSE06 single point with band energies (28 atoms, 18 k-points, bands at 9 k-points, spin-polarised): 1.9 min on 16 vCPUs (Intel Xeon).", "r²SCAN+U single point with independent-particle optics (28 atoms, 120 k-points, 60-point k-mesh for the optics, 264 bands, k·p interpolation between the k-points, spin-polarised): 4.7 min on 16 vCPUs (Intel Xeon).", "r²SCAN+U single point with independent-particle optics (28 atoms, 120 k-points, 1 k-point for the optics, 96 empty bands, spin-polarised): 88 s on 16 vCPUs (Intel Xeon).", "Together these used 2.1 vCPU-hours."]}}